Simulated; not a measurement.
{"formula": "La3Ge3Si2", "space_group": "Cmcm", "property": "optical response and colour of a metal", "method": {"name": "r²SCAN", "program": "dft", "known_error": "In our tests on 21 metals, its reflectance near 633 nm missed the measured one by 4 percentage points in the median, but by 19 to 28 in copper, TiN and AuAl₂, and in an earlier test by 38 in VN."}, "notes": ["The spectrum is that of independent particles, without local fields or spin–orbit coupling. The free electrons' damping isn't calculated, but taken as 0.1 eV. The transitions between bands are smeared by 0.1 eV, and their lifetimes, which would smooth peaks and dips, are left out.", "A reflectance is a flat surface's at normal incidence, and the colour is that of its mirror reflection in daylight. They and ε are means over polarisations. The film is free-standing and has that mean ε, and the sunlight is AM1.5G. The sphere is far smaller than the wavelength, and a value for a range is a mean over photon energy. The dip is the lowest clear local minimum from 390 to 750 nm, and its place is only rough.", "r²SCAN misplaces the f levels of La, so the transitions from or to them are unreliable.", "The lowest plasmon is taken as the first energy at which ε₁ rises through zero with an ε₂ under 2, or under 5 if that zero is sharp. The strongest peak of energy loss can lie far higher. Over 8 eV ε₁ often grazes zero, so the plasmon can be many eV wide, and another zero could have counted. Its energy hasn't been tested against measurement."], "values": {"unscreened_plasma_energy_of_free_electrons_eV": 2.94, "least_unscreened_plasma_energy_over_polarisations_eV": 2.03, "polarisation_of_plasmon_and_onset": "along c", "lowest_plasmon_eV": 13.74, "interband_onset_eV": null, "reflectance_percent": {"450 nm": 45, "550 nm": 50, "633 nm": 56, "650 nm": 57}, "permittivity_at_633_nm": {"ε1": -3.6, "ε2": 17}, "dip_in_reflectance": {"wavelength_nm": 440, "reflectance_percent": 44}, "interband_ε2": {"0.5 eV": 76, "0.75 eV": 55, "1 eV": 36, "1.25 eV": 32, "1.5 eV": 27, "2 eV": 16, "3 eV": 13, "5 eV": 8.4}, "plasmonic_quality_−ε1/ε2_at_633_nm": 0.21, "colour_CIELAB": {"L*": 77, "a*": 2, "b*": 6, "C*": 6}, "sunlight_absorbed_by_an_opaque_piece_percent": 42, "daylight_through_a_10_nm_film_percent": 29, "width_of_hyperbolic_range_eV": 0.0, "absorption_of_a_small_sphere_in_water_um2_per_um3": {"400 to 700 nm": 17, "700 to 1350 nm": 5.0}, "mean_interband_ε2_from_800_to_2500_nm": 43}, "structure": {"cell": {"a": 4.246, "b": 11.307, "c": 16.133}, "sites": [["La", "4c", 0, 0.0591, 0.25], ["La", "8f", 0, 0.3539, 0.0884], ["Ge", "4c", 0, 0.7804, 0.25], ["Ge", "8f", 0, 0.075, 0.0587], ["Si", "8f", 0, 0.3539, 0.6252]], "relaxed_in": "r²SCAN", "starting_structure": "a calculated one from the Alexandria database"}, "ground_state": {"method": "r²SCAN", "program": "dft", "energy_above_hull_meV_per_atom": 82, "magnetic_order": "none"}, "notes_on_the_results": {"notes": ["The free electrons' plasma energy is 2.94 eV (2.9 along a, 2.0 along b and 3.6 along c). The plasmon is given for light polarised along c, where the crystal conducts best. That polarisation's ε₁ first rises through zero at 2.84 eV, but with an ε₂ of 11 that is too damped to count as a plasmon. The lowest zero that is sharp, or has little loss, is the plasmon at 13.74 eV.", "For light polarised along c, the ε₂ of the transitions between bands is already over 1 at 0.3 eV, the lowest energy that is looked at, so no onset is given. A clear window, in which it stays under 1 just above the plasmon, is looked for only where the plasmon lies under 5 eV.", "At 633 nm, by axis, ε is −3.5 + 16i along a, 0.86 + 17i along b and −8.1 + 17i along c. Depending on the polarisation, it reflects 55% along a, 50% along b and 62% along c, a contrast of 12 points.", "The absorption of a small sphere of it in water has no strong, clear peak between 0.5 and 5 eV, but rises to 64 μm² per μm³ by 5 eV. The sphere's plasmon needs ε₁ near −3.5 and a small ε₂.", "From 0.31 eV to 1.50 eV, ε₁ is negative for one polarisation and positive for another, and that is the widest of several such stretches. But to count as hyperbolic it has to be larger in size than ε₂ in both, and no such range is 0.05 eV wide. Within that stretch it comes nearest at 1.08 eV, where ε is −12 + 35i along a, 9.6 + 30i along b and −10 + 37i along c."]}, "run_times": {"this_property": ["r²SCAN single point with independent-particle optics (16 atoms, 160 k-points, 40-point k-mesh for the optics, 264 bands, k·p interpolation between the k-points): 76 s on 16 vCPUs (Intel Xeon)."]}}